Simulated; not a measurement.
{"formula": "KLaSiS4", "space_group": "P2_1", "property": "second-order optical susceptibility", "method": {"name": "r²SCAN perturbation theory to third order, for the electrons at low frequency with the ions held, on the structure from r²SCAN+rVV10", "program": "The DFT code, with our own scripts for the figures over directions", "known_error": "In our tests on 17 crystals with gaps over 1.5 eV in r²SCAN, a main entry was typically 15% from the one measured with infrared light and at worst 3 times it, in NaNO₂, and small entries were far rougher."}, "notes": ["The response has local fields but no excitons, and keeps r²SCAN's own gap, which is about 3.1 eV on its k-mesh, though a mesh can miss the band edges.", "d is half of χ⁽²⁾, in Voigt's notation with x along a, y along b and z normal to both. Symmetry, and Kleinman's at low frequency, gives the entries that aren't listed, and all change sign in the inverted crystal.", "A powder's d is Kurtz and Perry's root mean square over orientations, which ignores phase matching. The largest d is a size, without its sign.", "Miller's ratio is the powder's d over the cube of the mean linear susceptibility.", "The remaining notes are on the crystal's structure and ground state.", "The gap in r²SCAN+rVV10 is typically 20 to 30% too narrow, by our tests."], "structure": {"cell": {"a": 6.567, "b": 6.609, "c": 8.597, "beta": 107.56}, "sites": [["K", "2a", 0.2222, 0, 0.4324], ["La", "2a", 0.2679, 0.0113, 0.9477], ["Si", "2a", 0.2886, 0.4918, 0.1903], ["S", "2a", 0.0935, 0.4913, 0.3436], ["S", "2a", 0.108, 0.4686, 0.9383], ["S", "2a", 0.4869, 0.7519, 0.2264], ["S", "2a", 0.4892, 0.7495, 0.7643]], "relaxed_in": "r²SCAN+rVV10", "starting_structure": "a calculated one from the Materials Project"}, "values": {"powder_d_pm_per_V": 1.14, "largest_d_with_pump_and_harmonic_polarised_alike_pm_per_V": 1.54, "light_polarised_for_that_d": "at θ = 83° from z and φ = 149° from x", "d_pm_per_V": {"d16": -1.49, "d22": 1.23, "d23": -0.83, "d14": 0.09}, "refractive_indices_for_light_polarised": {"at θ = 3° from z and φ = 0° from x": 1.94, "along b": 2.148, "at θ = 87° from z and φ = 180° from x": 2.19}, "miller_ratio_pm_per_V": 0.029}, "ground_state": {"method": "r²SCAN+rVV10", "program": "dft", "energy_above_hull_meV_per_atom": 0, "magnetic_order": "none"}, "run_times": {"this_property": ["r²SCAN DFPT Raman tensors and χ⁽²⁾ with their ground state (14 atoms, 18 k-points, 48-point k-mesh for the density and further k-points of its own for the field's response): 4.1 min on 16 vCPUs (Intel Xeon)."]}}